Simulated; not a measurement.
{"series": "on α-cristobalite SiO₂(101) with 4.9 single silanols per nm²: first AlL₃ binds at O–H and loses L as HL; and in this step an H atom takes the grafted group's L, as HL", "what_changes": "the ligand L", "about": "These values are gathered from the members' own records, and the series may have further members that aren't given here. A pair of members is compared in the methods that have both. The methods disagree on it if two put it in opposite orders, each by more than any stated margin, and it's otherwise too close to tell if one is within that margin. Signs are counted likewise. A percentage is null where the mean size is within the margin. Agreement between methods doesn't show that they're right.", "quantities": [{"quantity": "the barrier from the lowest earlier minimum on the surface to the saddle, in eV", "methods_and_checks": ["Plane-wave PAW DFT on slabs in the DFT code, with no zero-point terms. A learned potential proposed the structures, r²SCAN+rVV10 converged them, and any other method is a single point on those. This sort of step hasn't been checked against measurements. Where 17 of our saddles' energies from the gas were set against experiments, mostly for small molecules on silicon and metals, r²SCAN+rVV10 was off by 0.38 eV on average (70% of their mean size), and too low in 16. On the same structures the error was 0.30 eV (55%) in rev-vdW-DF2, 0.28 eV (51%) in RPBE. RPBE has no dispersion term, so can put a state that dispersion binds, as it does a large adsorbed molecule, far too high. The methods' agreement is therefore also counted without it."], "members": [{"member": "Cl", "note": "Its radical was aimed by rule, with no wider search.", "r²SCAN+rVV10": 0.98, "HSE06-D3(BJ)": 1.01, "rev-vdW-DF2": 0.71, "RPBE": 0.71, "ωB97M-V": 1.21}, {"member": "Me", "r²SCAN+rVV10": 0.65, "HSE06-D3(BJ)": 0.75, "rev-vdW-DF2": 0.52, "RPBE": 0.61, "ωB97M-V": 0.89}], "agreement": {"margin": 0.03, "all methods but RPBE": {"on_each_member's_sign": {"agree": 2, "disagree": 0}, "on_each_pair's_order": {"agree": 1, "disagree": 0}}, "all methods": {"on_each_member's_sign": {"agree": 2, "disagree": 0}, "on_each_pair's_order": {"agree": 1, "disagree": 0}}, "HSE06-D3(BJ) against r²SCAN+rVV10": {"on_each_member's_sign": {"agree": 2, "disagree": 0}, "on_each_pair's_order": {"agree": 1, "disagree": 0}, "mean_difference": 0.065, "mean_absolute_difference_as_percent_of_the_mean_size": 8.0, "mean_absolute_difference_in_changes_between_members_as_percent_of_their_mean_size": 21.2}, "rev-vdW-DF2 against r²SCAN+rVV10": {"on_each_member's_sign": {"agree": 2, "disagree": 0}, "on_each_pair's_order": {"agree": 1, "disagree": 0}, "mean_difference": -0.2, "mean_absolute_difference_as_percent_of_the_mean_size": 24.5, "mean_absolute_difference_in_changes_between_members_as_percent_of_their_mean_size": 42.4}, "ωB97M-V against r²SCAN+rVV10": {"on_each_member's_sign": {"agree": 2, "disagree": 0}, "on_each_pair's_order": {"agree": 1, "disagree": 0}, "mean_difference": 0.235, "mean_absolute_difference_as_percent_of_the_mean_size": 28.8, "mean_absolute_difference_in_changes_between_members_as_percent_of_their_mean_size": 3.0}, "RPBE against r²SCAN+rVV10": {"on_each_member's_sign": {"agree": 2, "disagree": 0}, "on_each_pair's_order": {"agree": 1, "disagree": 0}, "mean_difference": -0.155, "mean_absolute_difference_as_percent_of_the_mean_size": 19.0, "mean_absolute_difference_in_changes_between_members_as_percent_of_their_mean_size": 69.7}}}, {"quantity": "the largest rise on the whole way from the reactants to the products, any desorption included, in eV", "methods_and_checks": ["Plane-wave PAW DFT on slabs in the DFT code, with no zero-point terms. A learned potential proposed the structures, r²SCAN+rVV10 converged them, and any other method is a single point on those. This sort of step hasn't been checked against measurements. Where 17 of our saddles' energies from the gas were set against experiments, mostly for small molecules on silicon and metals, r²SCAN+rVV10 was off by 0.38 eV on average (70% of their mean size), and too low in 16. On the same structures the error was 0.30 eV (55%) in rev-vdW-DF2, 0.28 eV (51%) in RPBE. RPBE has no dispersion term, so can put a state that dispersion binds, as it does a large adsorbed molecule, far too high. The methods' agreement is therefore also counted without it."], "members": [{"member": "Cl", "note": "Its radical was aimed by rule, with no wider search.", "r²SCAN+rVV10": 1.02, "HSE06-D3(BJ)": 1.01, "rev-vdW-DF2": 0.73, "RPBE": 0.79, "ωB97M-V": 1.25}, {"member": "Me", "r²SCAN+rVV10": 0.65, "HSE06-D3(BJ)": 0.75, "rev-vdW-DF2": 0.52, "RPBE": 0.68, "ωB97M-V": 0.95}], "agreement": {"margin": 0.03, "all methods but RPBE": {"on_each_member's_sign": {"agree": 2, "disagree": 0}, "on_each_pair's_order": {"agree": 1, "disagree": 0}}, "all methods": {"on_each_member's_sign": {"agree": 2, "disagree": 0}, "on_each_pair's_order": {"agree": 1, "disagree": 0}}, "HSE06-D3(BJ) against r²SCAN+rVV10": {"on_each_member's_sign": {"agree": 2, "disagree": 0}, "on_each_pair's_order": {"agree": 1, "disagree": 0}, "mean_difference": 0.045, "mean_absolute_difference_as_percent_of_the_mean_size": 6.6, "mean_absolute_difference_in_changes_between_members_as_percent_of_their_mean_size": 29.7}, "rev-vdW-DF2 against r²SCAN+rVV10": {"on_each_member's_sign": {"agree": 2, "disagree": 0}, "on_each_pair's_order": {"agree": 1, "disagree": 0}, "mean_difference": -0.21, "mean_absolute_difference_as_percent_of_the_mean_size": 25.1, "mean_absolute_difference_in_changes_between_members_as_percent_of_their_mean_size": 43.2}, "ωB97M-V against r²SCAN+rVV10": {"on_each_member's_sign": {"agree": 2, "disagree": 0}, "on_each_pair's_order": {"agree": 1, "disagree": 0}, "mean_difference": 0.265, "mean_absolute_difference_as_percent_of_the_mean_size": 31.7, "mean_absolute_difference_in_changes_between_members_as_percent_of_their_mean_size": 18.9}, "RPBE against r²SCAN+rVV10": {"on_each_member's_sign": {"agree": 2, "disagree": 0}, "on_each_pair's_order": {"agree": 1, "disagree": 0}, "mean_difference": -0.1, "mean_absolute_difference_as_percent_of_the_mean_size": 15.6, "mean_absolute_difference_in_changes_between_members_as_percent_of_their_mean_size": 70.3}}}, {"quantity": "the saddle's energy from the gas, in eV", "methods_and_checks": ["Plane-wave PAW DFT on slabs in the DFT code, with no zero-point terms. A learned potential proposed the structures, r²SCAN+rVV10 converged them, and any other method is a single point on those. This sort of step hasn't been checked against measurements. Where 17 of our saddles' energies from the gas were set against experiments, mostly for small molecules on silicon and metals, r²SCAN+rVV10 was off by 0.38 eV on average (70% of their mean size), and too low in 16. On the same structures the error was 0.30 eV (55%) in rev-vdW-DF2, 0.28 eV (51%) in RPBE. RPBE has no dispersion term, so can put a state that dispersion binds, as it does a large adsorbed molecule, far too high. The methods' agreement is therefore also counted without it."], "members": [{"member": "Cl", "note": "Its radical was aimed by rule, with no wider search.", "r²SCAN+rVV10": 0.88, "HSE06-D3(BJ)": 0.98, "rev-vdW-DF2": 0.62, "RPBE": 0.79, "ωB97M-V": 1.25}, {"member": "Me", "r²SCAN+rVV10": 0.56, "HSE06-D3(BJ)": 0.72, "rev-vdW-DF2": 0.41, "RPBE": 0.68, "ωB97M-V": 0.95}], "agreement": {"margin": 0.03, "all methods but RPBE": {"on_each_member's_sign": {"agree": 2, "disagree": 0}, "on_each_pair's_order": {"agree": 1, "disagree": 0}}, "all methods": {"on_each_member's_sign": {"agree": 2, "disagree": 0}, "on_each_pair's_order": {"agree": 1, "disagree": 0}}, "HSE06-D3(BJ) against r²SCAN+rVV10": {"on_each_member's_sign": {"agree": 2, "disagree": 0}, "on_each_pair's_order": {"agree": 1, "disagree": 0}, "mean_difference": 0.13, "mean_absolute_difference_as_percent_of_the_mean_size": 18.1, "mean_absolute_difference_in_changes_between_members_as_percent_of_their_mean_size": 18.7}, "rev-vdW-DF2 against r²SCAN+rVV10": {"on_each_member's_sign": {"agree": 2, "disagree": 0}, "on_each_pair's_order": {"agree": 1, "disagree": 0}, "mean_difference": -0.205, "mean_absolute_difference_as_percent_of_the_mean_size": 28.5, "mean_absolute_difference_in_changes_between_members_as_percent_of_their_mean_size": 34.4}, "ωB97M-V against r²SCAN+rVV10": {"on_each_member's_sign": {"agree": 2, "disagree": 0}, "on_each_pair's_order": {"agree": 1, "disagree": 0}, "mean_difference": 0.38, "mean_absolute_difference_as_percent_of_the_mean_size": 52.8, "mean_absolute_difference_in_changes_between_members_as_percent_of_their_mean_size": 6.2}, "RPBE against r²SCAN+rVV10": {"on_each_member's_sign": {"agree": 2, "disagree": 0}, "on_each_pair's_order": {"agree": 1, "disagree": 0}, "mean_difference": 0.015, "mean_absolute_difference_as_percent_of_the_mean_size": 14.6, "mean_absolute_difference_in_changes_between_members_as_percent_of_their_mean_size": 65.6}}}, {"quantity": "the adsorption energy, in eV", "methods_and_checks": ["Plane-wave PAW DFT on slabs in the DFT code, with no zero-point terms. A learned potential proposed the structures, r²SCAN+rVV10 converged them, and any other method is a single point on those. This sort of step hasn't been checked against measurements. Where 17 of our saddles' energies from the gas were set against experiments, mostly for small molecules on silicon and metals, r²SCAN+rVV10 was off by 0.38 eV on average (70% of their mean size), and too low in 16. On the same structures the error was 0.30 eV (55%) in rev-vdW-DF2, 0.28 eV (51%) in RPBE. RPBE has no dispersion term, so can put a state that dispersion binds, as it does a large adsorbed molecule, far too high. The methods' agreement is therefore also counted without it."], "members": [{"member": "Cl", "note": "Its radical was aimed by rule, with no wider search.", "r²SCAN+rVV10": -0.1, "HSE06-D3(BJ)": -0.04, "rev-vdW-DF2": -0.09, "RPBE": 0.08, "ωB97M-V": 0.04}, {"member": "Me", "r²SCAN+rVV10": -0.1, "HSE06-D3(BJ)": -0.02, "rev-vdW-DF2": -0.1, "RPBE": 0.06, "ωB97M-V": 0.05}], "agreement": {"margin": 0.03, "all methods but RPBE": {"on_each_member's_sign": {"agree": 0, "disagree": 2}, "on_each_pair's_order": {"agree": 0, "disagree": 0, "too_close_to_tell": 1}}, "all methods": {"on_each_member's_sign": {"agree": 0, "disagree": 2}, "on_each_pair's_order": {"agree": 0, "disagree": 0, "too_close_to_tell": 1}}, "HSE06-D3(BJ) against r²SCAN+rVV10": {"on_each_member's_sign": {"agree": 1, "disagree": 0, "too_close_to_tell": 1}, "on_each_pair's_order": {"agree": 0, "disagree": 0, "too_close_to_tell": 1}, "mean_difference": 0.07, "mean_absolute_difference_as_percent_of_the_mean_size": 70.0, "mean_absolute_difference_in_changes_between_members_as_percent_of_their_mean_size": null}, "rev-vdW-DF2 against r²SCAN+rVV10": {"on_each_member's_sign": {"agree": 2, "disagree": 0}, "on_each_pair's_order": {"agree": 0, "disagree": 0, "too_close_to_tell": 1}, "mean_difference": 0.005, "mean_absolute_difference_as_percent_of_the_mean_size": 5.0, "mean_absolute_difference_in_changes_between_members_as_percent_of_their_mean_size": null}, "ωB97M-V against r²SCAN+rVV10": {"on_each_member's_sign": {"agree": 0, "disagree": 2}, "on_each_pair's_order": {"agree": 0, "disagree": 0, "too_close_to_tell": 1}, "mean_difference": 0.145, "mean_absolute_difference_as_percent_of_the_mean_size": 145.0, "mean_absolute_difference_in_changes_between_members_as_percent_of_their_mean_size": null}, "RPBE against r²SCAN+rVV10": {"on_each_member's_sign": {"agree": 0, "disagree": 2}, "on_each_pair's_order": {"agree": 0, "disagree": 0, "too_close_to_tell": 1}, "mean_difference": 0.17, "mean_absolute_difference_as_percent_of_the_mean_size": 170.0, "mean_absolute_difference_in_changes_between_members_as_percent_of_their_mean_size": null}}}, {"quantity": "the reaction energy, in eV", "methods_and_checks": ["Plane-wave PAW DFT on slabs in the DFT code, with no zero-point terms. A learned potential proposed the structures, r²SCAN+rVV10 converged them, and any other method is a single point on those. This sort of step hasn't been checked against measurements. Where 17 of our saddles' energies from the gas were set against experiments, mostly for small molecules on silicon and metals, r²SCAN+rVV10 was off by 0.38 eV on average (70% of their mean size), and too low in 16. On the same structures the error was 0.30 eV (55%) in rev-vdW-DF2, 0.28 eV (51%) in RPBE. RPBE has no dispersion term, so can put a state that dispersion binds, as it does a large adsorbed molecule, far too high. The methods' agreement is therefore also counted without it."], "members": [{"member": "Cl", "note": "Its radical was aimed by rule, with no wider search.", "r²SCAN+rVV10": 0.92, "HSE06-D3(BJ)": 0.95, "rev-vdW-DF2": 0.64, "RPBE": 0.52, "ωB97M-V": 1.07}, {"member": "Me", "r²SCAN+rVV10": -0.96, "HSE06-D3(BJ)": -0.89, "rev-vdW-DF2": -1.12, "RPBE": -1.25, "ωB97M-V": -0.74}], "agreement": {"margin": 0.03, "all methods but RPBE": {"on_each_member's_sign": {"agree": 2, "disagree": 0}, "on_each_pair's_order": {"agree": 1, "disagree": 0}}, "all methods": {"on_each_member's_sign": {"agree": 2, "disagree": 0}, "on_each_pair's_order": {"agree": 1, "disagree": 0}}, "HSE06-D3(BJ) against r²SCAN+rVV10": {"on_each_member's_sign": {"agree": 2, "disagree": 0}, "on_each_pair's_order": {"agree": 1, "disagree": 0}, "mean_difference": 0.05, "mean_absolute_difference_as_percent_of_the_mean_size": 5.3, "mean_absolute_difference_in_changes_between_members_as_percent_of_their_mean_size": 2.1}, "rev-vdW-DF2 against r²SCAN+rVV10": {"on_each_member's_sign": {"agree": 2, "disagree": 0}, "on_each_pair's_order": {"agree": 1, "disagree": 0}, "mean_difference": -0.22, "mean_absolute_difference_as_percent_of_the_mean_size": 23.4, "mean_absolute_difference_in_changes_between_members_as_percent_of_their_mean_size": 6.4}, "ωB97M-V against r²SCAN+rVV10": {"on_each_member's_sign": {"agree": 2, "disagree": 0}, "on_each_pair's_order": {"agree": 1, "disagree": 0}, "mean_difference": 0.185, "mean_absolute_difference_as_percent_of_the_mean_size": 19.7, "mean_absolute_difference_in_changes_between_members_as_percent_of_their_mean_size": 3.7}, "RPBE against r²SCAN+rVV10": {"on_each_member's_sign": {"agree": 2, "disagree": 0}, "on_each_pair's_order": {"agree": 1, "disagree": 0}, "mean_difference": -0.345, "mean_absolute_difference_as_percent_of_the_mean_size": 36.7, "mean_absolute_difference_in_changes_between_members_as_percent_of_their_mean_size": 5.9}}}]}